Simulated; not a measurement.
{"material": "amorphous SiO₂/largely crystalline HfO₂ with an oxide layer of Pm, at 10.9×10¹⁴ cations/cm²", "family": "thinner and thicker dipole layers between amorphous silica and largely crystalline hafnia", "design": {"dopant": "Pm", "codopant": null, "share": 50, "cations": 12}, "added_cations_1e14_per_cm2": {"Pm": 10.88}, "method": "Learned potentials made this structure. NEP89 quenched the two films, and PET-MAD relaxed them, and then, with every mass set to 25 u, melted the middle of the stack at 5000 K, held it at 3200 K for 4.5 ps, cooled it to 1400 K in 9 ps and then to 100 K, and relaxed it. r²SCAN in our DFT code at 500 eV (PAW, Γ point, dipole correction) then relaxed it for up to 12 steps, towards 0.12 eV/Å. Atoms tagged 0 stayed where the potentials put them, and those tagged 2 moved as one body. The undoped stacks' and crystalline oxides' values were calculated beforehand in our DFT code, with the same PAW files. A threshold shift is the vacuum step of a blank, which is the same stack with a layer of HfO₂, less this stack's. The learned potential is poor for open 4f shells, so it melted La in place of Pm, and only the DFT relaxation tells the two apart. There Pm is trivalent, with its 4f electrons held in the core, so their levels are left out of the gap. The blank's layer has as many cations as this one. What HSE06 adds to the blank is taken from a blank with eight. No cell was tested for whether bonds still join the silica to the hafnia.", "check_against_measurements": "At this dose the method failed its check. With La, Al and Y, mean shifts from the blank were 0.37 V off, where predicting no shift gives 0.29, though the three came out in the measured order. From the stack with no layer, which wasn't the check's zero, they were 0.20 V off. The measured values were interpolated or scaled from other doses, and the other elements and quantities are unchecked at this one. No measured shift was compared for Pm.", "limits": "There is no silicon channel, gate metal or fixed charge, and the layer was put at the interface by hand. The potentials have no explicit long-range electrostatics. PET-MAD's energies favour large dipoles more than r²SCAN's do, so it probably exaggerates differences between layers. The slab's free faces can set its gap. The melt's height is fixed by an assumed volume for each oxide, which the added thickness mostly repeats.", "note": "This is one small glass. Its step scatters from glass to glass by 0.6 to 1.2 V, depending on the layer, so only the mean of many is a prediction. A state's shares are as our DFT code divides it among the atoms, and another division would give other shares.", "caution": "Some of these results are doubtful; see the notes after them.", "zero_of_the_shifts": "The blank only adds HfO₂ to HfO₂, which should shift nothing, yet its vacuum step lies 0.41 ± 0.05 V from that of the stack with no layer, for an unknown cause. So the zero of these shifts is unsure by about that much, and those from the blank were mostly more negative than the measured ones.", "threshold_shift_of_all_cells_V": {"mean": -0.833, "standard_error": 0.078, "cells": 128, "mean_from_the_stack_with_no_layer": -0.423}, "r2SCAN": {"vacuum_step_hafnia_less_silica_eV": -1.921, "slab_gap_eV": 3.248, "highest_filled_state_shares": {"O": 0.95, "Si": 0.01, "Hf": 0.0, "Pm": 0.04}, "lowest_empty_state_shares": {"O": 0.39, "Si": 0.0, "Hf": 0.61, "Pm": 0.0}, "threshold_shift_V": 0.117, "largest_force_left_eV_per_angstrom": 0.094, "dopants": {"Pm": {"effective_coordination_number": 5.31, "oxygen_bond_angstrom": 2.365, "share_of_its_oxygens_on_Si": 0.51, "share_of_its_oxygens_on_Hf": 0.36}}, "Si_O_Si_bridges": 40, "oxygens_on_one_Si": 16, "O_O_bonds": 0}, "structure_from_the_learned_potentials": {"cell_angstrom": [10.5, 10.5, 31.0], "elements": "O O Si O O O O O O Si Si O Si Si Si O O O Si O O O Si O O O Si Si O O Si O O O Si O Si O O Si O O O O O Si O Si O Si Si O O Si Si Si O O O O O Si O O O O Si Si O O O O Hf Hf O Hf O O Hf O Hf O O Hf Hf O Hf O Hf O O O O O O Hf O O O O O Hf O Hf O O Hf Hf O O Hf O O O O O O O O O Hf O O O O Hf O O Hf Hf Hf O O Hf O Hf Hf O O O O O Hf O O Pm O O Pm O O Pm O Pm O Pm O O O Pm Pm O O Pm Pm Pm O Pm Pm O O O O O", "tags": "100001000111110101000100000111101001000111011101100111001001000100101010111212121111222121222211111122111121212122212122121122121111222222221122111111111111111111111111111111", "positions_angstrom": [[5.297, 4.492, 10.317], [2.27, 1.735, 8.54], [4.449, 5.534, 6.343], [8.019, 7.15, 5.35], [8.524, 3.012, 6.575], [8.251, 4.201, 11.165], [5.318, 6.712, 5.602], [0.569, 9.319, 8.79], [6.514, 10.289, 7.84], [3.061, 0.816, 9.655], [5.126, 0.974, 14.807], [5.83, 8.624, 9.897], [7.049, 2.616, 16.572], [3.576, 7.715, 17.095], [6.81, 8.898, 8.658], [4.696, 1.218, 13.141], [5.598, 1.404, 5.977], [8.331, 9.047, 9.285], [6.651, 0.181, 6.242], [6.735, 7.722, 7.548], [9.37, 0.597, 7.994], [2.492, 0.628, 11.262], [8.494, 4.187, 7.687], [1.124, 5.967, 8.466], [9.398, 8.479, 7.041], [2.342, 7.92, 7.319], [1.857, 1.486, 6.953], [9.572, 3.706, 10.393], [4.992, 0.452, 19.843], [9.244, 0.464, 15.469], [9.385, 1.5, 12.362], [7.057, 4.287, 8.388], [2.801, 5.218, 10.43], [2.818, 5.676, 6.249], [5.484, 4.293, 8.732], [4.554, 1.157, 10.334], [4.62, 2.615, 6.475], [8.17, 0.663, 5.806], [8.886, 5.684, 7.271], [5.444, 8.284, 11.433], [0.323, 4.71, 10.709], [4.607, 6.868, 11.47], [1.88, 10.378, 6.721], [6.679, 5.504, 14.496], [9.973, 2.412, 13.679], [1.314, 5.824, 10.078], [4.791, 5.529, 7.938], [9.773, 1.961, 15.259], [6.582, 8.244, 12.52], [1.972, 9.331, 7.954], [1.638, 6.504, 6.999], [9.958, 2.241, 11.022], [4.293, 9.396, 11.919], [4.187, 5.301, 11.225], [9.27, 1.555, 6.671], [6.573, 7.714, 5.928], [1.099, 7.262, 10.714], [0.367, 1.914, 6.394], [4.869, 4.063, 5.743], [6.166, 2.267, 15.177], [4.868, 2.918, 8.077], [9.285, 6.987, 6.389], [3.149, 9.836, 8.946], [4.345, 4.579, 12.655], [9.59, 3.572, 8.715], [6.321, 9.27, 5.456], [4.108, 0.513, 11.805], [9.541, 9.507, 8.297], [3.787, 1.072, 15.655], [3.066, 2.214, 6.155], [0.734, 2.273, 15.888], [0.346, 6.641, 5.998], [4.942, 4.374, 21.512], [8.381, 4.379, 21.524], [10.208, 0.254, 21.833], [3.165, 0.779, 24.113], [6.619, 0.562, 21.919], [8.415, 9.87, 23.634], [4.897, 9.646, 21.461], [6.663, 7.465, 25.647], [10.056, 1.716, 20.255], [10.064, 3.186, 21.836], [10.167, 5.756, 21.879], [6.668, 1.834, 20.179], [10.164, 6.026, 24.124], [3.161, 4.652, 25.597], [8.418, 3.362, 25.22], [7.169, 7.973, 18.532], [4.916, 8.613, 25.218], [6.658, 8.498, 21.632], [1.416, 7.142, 23.831], [4.913, 1.897, 23.827], [4.915, 7.144, 23.829], [3.162, 9.902, 25.581], [0.574, 9.177, 17.18], [8.307, 9.695, 21.552], [0.552, 4.956, 15.737], [1.774, 0.306, 19.834], [8.434, 2.959, 19.916], [1.284, 8.021, 20.297], [10.163, 7.464, 25.647], [3.165, 6.025, 24.124], [3.229, 0.53, 21.934], [1.34, 4.277, 21.56], [4.992, 3.018, 19.842], [1.263, 2.826, 20.101], [6.664, 6.029, 24.121], [3.172, 1.868, 20.134], [10.168, 2.212, 25.64], [8.253, 5.738, 20.012], [8.415, 8.616, 25.219], [4.971, 5.677, 19.919], [8.42, 4.621, 23.641], [1.419, 1.896, 23.822], [1.41, 9.868, 23.633], [6.66, 3.211, 21.716], [6.667, 9.908, 25.59], [3.224, 8.492, 21.789], [4.92, 9.869, 23.635], [10.169, 4.654, 25.598], [1.603, 9.682, 21.457], [3.165, 2.209, 25.647], [6.615, 5.753, 22.0], [1.42, 5.441, 19.904], [4.91, 4.618, 23.641], [4.914, 3.361, 25.222], [3.596, 4.744, 15.558], [6.665, 4.655, 25.592], [3.099, 6.995, 20.289], [6.578, 7.03, 20.221], [10.182, 6.688, 19.91], [3.173, 5.765, 21.931], [8.413, 7.145, 23.83], [10.167, 0.777, 24.114], [6.665, 2.215, 25.643], [1.415, 8.612, 25.218], [6.665, 0.779, 24.115], [3.167, 7.462, 25.65], [10.164, 9.906, 25.589], [8.416, 1.896, 23.827], [3.583, 9.227, 17.7], [3.19, 3.254, 21.649], [1.417, 3.361, 25.22], [1.415, 4.617, 23.639], [5.972, 10.141, 15.134], [0.509, 7.266, 15.716], [3.01, 6.64, 18.174], [2.823, 7.806, 15.685], [4.244, 4.366, 17.682], [7.792, 1.556, 12.64], [9.168, 8.328, 20.478], [1.164, 8.695, 12.311], [2.919, 2.492, 18.188], [5.757, 9.675, 17.674], [8.621, 2.922, 16.053], [1.91, 4.2, 14.067], [9.951, 6.218, 17.975], [8.258, 0.388, 19.934], [8.402, 8.236, 15.979], [1.988, 0.514, 17.118], [4.45, 6.533, 14.294], [10.259, 1.467, 18.292], [2.136, 6.337, 13.565], [7.491, 6.291, 16.598], [6.801, 3.773, 12.886], [9.1, 9.843, 17.663], [6.874, 1.444, 17.71], [8.177, 9.399, 13.869], [0.348, 3.896, 17.685], [9.931, 10.484, 12.433], [5.13, 7.253, 16.714], [6.535, 4.02, 17.191], [4.814, 8.201, 19.933], [10.171, 8.121, 13.764]]}, "structure_after_r2SCAN": {"cell_angstrom": [10.5, 10.5, 31.0], "elements": "O O Si O O O O O O Si Si O Si Si Si O O O Si O O O Si O O O Si Si O O Si O O O Si O Si O O Si O O O O O Si O Si O Si Si O O Si Si Si O O O O O Si O O O O Si Si O O O O Hf Hf O Hf O O Hf O Hf O O Hf Hf O Hf O Hf O O O O O O Hf O O O O O Hf O Hf O O Hf Hf O O Hf O O O O O O O O O Hf O O O O Hf O O Hf Hf Hf O O Hf O Hf Hf O O O O O Hf O O Pm O O Pm O O Pm O Pm O Pm O O O Pm Pm O O Pm Pm Pm O Pm Pm O O O O O", "tags": "100001000111110101000100000111101001000111011101100111001001000100101010111212121111222121222211111122111121212122212122121122121111222222221122111111111111111111111111111111", "positions_angstrom": [[5.327, 4.473, 10.316], [2.27, 1.735, 8.54], [4.449, 5.534, 6.343], [8.019, 7.15, 5.35], [8.524, 3.012, 6.575], [8.291, 4.252, 11.118], [5.318, 6.712, 5.602], [0.569, 9.319, 8.79], [6.514, 10.289, 7.84], [3.033, 0.804, 9.645], [5.167, 1.076, 14.66], [5.79, 8.636, 9.859], [6.94, 2.873, 16.254], [3.324, 7.82, 16.504], [6.81, 8.898, 8.658], [4.57, 1.213, 13.092], [5.598, 1.404, 5.977], [8.326, 9.047, 9.282], [6.651, 0.181, 6.242], [6.735, 7.722, 7.548], [9.37, 0.597, 7.994], [2.448, 0.585, 11.236], [8.494, 4.187, 7.687], [1.124, 5.967, 8.466], [9.398, 8.479, 7.041], [2.342, 7.92, 7.319], [1.857, 1.486, 6.953], [9.606, 3.733, 10.366], [4.77, 0.702, 19.243], [9.043, 0.632, 15.185], [9.314, 1.531, 12.193], [7.057, 4.287, 8.388], [2.838, 5.265, 10.283], [2.818, 5.676, 6.249], [5.484, 4.293, 8.732], [4.527, 1.132, 10.319], [4.62, 2.615, 6.475], [8.17, 0.663, 5.806], [8.886, 5.684, 7.271], [5.445, 8.294, 11.393], [0.39, 4.7, 10.739], [4.704, 6.823, 11.442], [1.88, 10.378, 6.721], [6.591, 5.554, 14.199], [9.772, 2.606, 13.436], [1.321, 5.86, 10.064], [4.791, 5.529, 7.938], [9.629, 2.112, 14.992], [6.595, 8.343, 12.454], [1.972, 9.331, 7.954], [1.638, 6.504, 6.999], [9.968, 2.233, 10.88], [4.238, 9.348, 11.887], [4.166, 5.294, 11.153], [9.27, 1.555, 6.671], [6.573, 7.714, 5.928], [1.038, 7.316, 10.596], [0.367, 1.914, 6.394], [4.869, 4.063, 5.743], [6.131, 2.455, 14.844], [4.868, 2.918, 8.077], [9.285, 6.987, 6.389], [3.149, 9.836, 8.946], [4.27, 4.495, 12.543], [9.59, 3.572, 8.715], [6.321, 9.27, 5.456], [4.053, 0.47, 11.761], [9.541, 9.507, 8.297], [3.973, 1.06, 15.734], [3.066, 2.214, 6.155], [0.642, 2.355, 15.53], [0.346, 6.641, 5.998], [4.707, 4.644, 20.9], [8.101, 4.66, 20.906], [9.995, 0.493, 21.206], [2.927, 1.049, 23.487], [6.387, 0.817, 21.315], [8.177, 10.14, 23.008], [4.659, 9.915, 20.867], [6.426, 7.736, 25.022], [9.699, 1.976, 19.704], [9.758, 3.477, 21.26], [9.912, 6.031, 21.272], [6.42, 2.085, 19.551], [9.926, 6.296, 23.498], [2.923, 4.922, 24.972], [8.18, 3.632, 24.595], [6.908, 8.318, 17.951], [4.678, 8.883, 24.592], [6.426, 8.758, 21.023], [1.178, 7.412, 23.206], [4.675, 2.167, 23.202], [4.677, 7.415, 23.204], [2.925, 10.173, 24.955], [0.354, 9.335, 16.858], [8.081, 9.918, 20.937], [0.498, 5.133, 15.317], [1.853, 0.4, 19.145], [8.167, 3.251, 19.296], [1.053, 8.201, 19.731], [9.925, 7.735, 25.021], [2.927, 6.296, 23.498], [2.992, 0.805, 21.348], [1.082, 4.469, 20.974], [4.742, 3.273, 19.24], [1.026, 2.855, 19.73], [6.426, 6.299, 23.496], [2.968, 2.143, 19.558], [9.931, 2.482, 25.015], [7.979, 6.039, 19.416], [8.177, 8.886, 24.593], [4.745, 5.934, 19.293], [8.182, 4.891, 23.016], [1.181, 2.166, 23.196], [1.172, 10.138, 23.008], [6.408, 3.484, 21.104], [6.429, 10.178, 24.964], [2.989, 8.756, 21.189], [4.682, 10.139, 23.009], [9.932, 4.924, 24.973], [1.397, 9.929, 20.8], [2.927, 2.479, 25.022], [6.357, 6.036, 21.391], [1.103, 5.539, 19.274], [4.672, 4.888, 23.016], [4.676, 3.632, 24.597], [3.402, 4.798, 15.151], [6.427, 4.925, 24.966], [2.88, 7.254, 19.672], [6.328, 7.313, 19.604], [9.942, 6.895, 19.314], [2.933, 6.041, 21.3], [8.175, 7.415, 23.204], [9.929, 1.047, 23.489], [6.427, 2.485, 25.018], [1.177, 8.882, 24.593], [6.427, 1.05, 23.49], [2.929, 7.732, 25.024], [9.926, 10.176, 24.964], [8.178, 2.166, 23.202], [3.27, 9.294, 17.152], [2.98, 3.535, 21.076], [1.18, 3.631, 24.594], [1.177, 4.887, 23.013], [6.098, 10.289, 14.954], [0.221, 7.415, 15.542], [2.737, 6.742, 17.591], [2.56, 7.877, 15.093], [4.081, 4.603, 17.223], [7.703, 1.538, 12.381], [8.967, 8.607, 19.808], [1.334, 8.542, 12.298], [2.541, 2.93, 17.694], [5.36, 9.956, 17.215], [8.544, 3.118, 15.829], [1.728, 4.404, 13.656], [9.656, 6.286, 17.427], [8.014, 0.626, 19.36], [8.436, 8.294, 15.603], [1.74, 0.631, 16.793], [4.364, 6.466, 13.98], [10.125, 1.57, 17.842], [2.25, 6.396, 12.931], [7.269, 6.488, 16.186], [6.74, 3.794, 12.657], [8.832, 9.998, 17.208], [6.665, 1.684, 17.351], [8.259, 9.461, 13.584], [0.348, 4.049, 17.207], [9.952, 10.566, 12.391], [4.89, 7.32, 16.213], [6.367, 4.266, 16.839], [4.565, 8.465, 19.35], [10.141, 8.084, 13.511]]}, "notes_on_the_results": {"known_limit": "Where our DFT code holds a lanthanide's 4f shell in the core, it uses pslibrary's PAW files with an added f projector. That projector was set by agreement with VASP, so a repeat in VASP isn't wholly independent. "}, "run_times": ["melt and quench of 2 cells with the learned potential PET-MAD, 64 runs (174 atoms): 4,081 to 6,000 s each on 4 vCPUs (AMD EPYC).", "r²SCAN relaxation in our DFT code, 128 runs (174 atoms): 169 to 997 s each on 16 vCPUs (AMD EPYC, Intel Xeon).", "HSE06 single point in our DFT code, 4 runs (174 atoms): 548 to 1,548 s each on 16 vCPUs (AMD EPYC, Intel Xeon)."]}